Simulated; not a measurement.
{"formula": "NaAgF4", "space_group": "I4/mcm", "property": "surface energy and band edges", "of": {"face": "(0 0 1)", "termination": "half a plane of Ag, with 2 F at 1.33 Å beneath it as cut"}, "method": {"name": "r²SCAN on a slab, with HSE06 for the band edges that are marked so", "program": "dft", "known_error": "In our tests on ten faces, ionisation energies were on average 0.4 eV off in HSE06 and 0.8 in r²SCAN, and up to 1.1 and 1.7 too low (MgO), and seven faces' affinities 0.3 and 0.4 eV off on average, and up to 0.9 and 1.2; the surface energy is untested."}, "notes": ["The band edges are the crystal's own, and leave out the face's states in the gap.", "The cut leaves half of one plane on each side, and a face that ends in a whole plane can have very different values.", "The cut breaks 13.2 Ag–F (1.93 Å) bonds per nm², for the two new faces together.", "The slab is bare and stoichiometric. A learned potential (PET-OMat) chose its cut and starting positions, from which r²SCAN relaxed it, with its middle held. A reconstruction may have been missed.", "The remaining notes are on the crystal's structure and ground state.", "In our tests on oxides and fluorides of Cu or Ag that is beyond divalent, the gap in r²SCAN was typically 45 to 65% narrower than HSE06's, which may itself be too wide."], "caution": "Some of these results are doubtful; see the notes after them.", "values": {"surface_energy_J_per_m2": 0.49, "ionisation_energy_eV": 9.06, "electron_affinity_eV": 7.23, "ionisation_energy_hse06_eV": 10.35, "electron_affinity_hse06_eV": 6.9, "gap_at_face_eV": 1.65, "filled_surface_states_above_valence_top_eV": 0.19, "tensile_surface_stress_averaged_over_directions_N_per_m": -1.1, "outer_atoms_move_out_from_slab_middle_A": {"Ag": -1.09}}, "structure": {"cell": {"a": 5.498, "c": 10.462}, "sites": [["Na", "4a", 0, 0, 0.25], ["Ag", "4d", 0, 0.5, 0], ["F", "16l", 0.1791, 0.6791, 0.1273]], "relaxed_in": "r²SCAN", "starting_structure": "a measured one from the Crystallography Open Database", "slab": {"atoms": 36, "thickness_A": 15.7, "surface_cell": {"a": 5.5, "b": 5.5, "gamma": 90.0}}}, "ground_state": {"method": "r²SCAN", "program": "dft", "energy_above_hull_meV_per_atom": 0, "magnetic_order": "none"}, "notes_on_the_results": {"notes": ["Relaxing forms new Ag–F bonds of 1.91 Å in place of severed ones.", "It moves Ag atoms by up to 1.1 Å, so the values are of a face that has rearranged, and may no longer end as it was cut.", "Another cut of this face gives 0.5 J/m²."]}, "run_times": {"this_property": ["The learned potential PET-OMat, first guess at the structure, which DFT may not use (12 atoms): 7 s on 4 vCPUs (Intel Xeon).", "The learned potential PET-OMat, screening and relaxations of candidate slabs, 3 runs (at most 128 atoms): from 1.7 min (1 face) to 9.2 min (12 faces) on 16 vCPUs (AMD EPYC), summing to 14 min.", "r²SCAN relaxation in a fixed cell, 7 runs (cell with vacuum): from 8 s (36 atoms, 9 k-points, 2 steps) to 31 s (72 atoms, 9 k-points, 5 steps) on 16 vCPUs (AMD EPYC), summing to 2.3 min.", "r²SCAN relaxation in a fixed cell (24 atoms, 9 k-points, cell with vacuum, 6 steps): 33 s on 4 vCPUs (AMD EPYC).", "r²SCAN single point, 12 runs: from 9 s (12 atoms, 80 k-points) to 48 s (48 atoms, 8 k-points, cell with vacuum) on 4 vCPUs (AMD EPYC), summing to 4.4 min.", "r²SCAN single point, 3 runs (cell with vacuum): from 19 s (48 atoms, 12 k-points) to 30 s (72 atoms, 12 k-points) on 16 vCPUs (AMD EPYC), summing to 70 s.", "r²SCAN single point with band energies, 4 runs (cell with vacuum): from 18 s (36 atoms, 16 k-points, bands at 17 k-points) to 49 s (72 atoms, 12 k-points, bands at 16 k-points) on 16 vCPUs (AMD EPYC), summing to 2.2 min.", "r²SCAN single point with band energies (12 atoms, 75 k-points, bands at 1 k-point): 6 s on 4 vCPUs (AMD EPYC).", "HSE06 single point with band energies (12 atoms, 75 k-points, bands at 3 k-points): 16 s on 16 vCPUs (AMD EPYC).", "HSE06 single point, 4 runs (cell with vacuum): from 18 s (24 atoms, 9 k-points) to 72 s (48 atoms, 6 k-points) on 16 vCPUs (AMD EPYC), summing to 2.8 min.", "Together these used 6.3 vCPU-hours.", "These runs were for 4 cuts of its faces together."]}}